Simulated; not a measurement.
{"formula": "PbSnS3", "space_group": "Pnma", "property": "effective masses", "method": {"name": "r²SCAN+rVV10 without spin–orbit coupling or phonons, as the bare bands' conductivity masses, averaged over each edge's carriers at 300 K", "program": "The DFT code and BoltzTraP2 26.3.1", "known_error": "In our tests against HSE06 with spin–orbit coupling, r²SCAN's mean masses were 8% off for the electrons of 12 semiconductors and 13% off for the holes of nine, which were mostly too light."}, "notes": ["A carrier's mass is the harmonic mean over directions.", "The distance to the next band is the least at one k-point, among the states within 0.1 eV of the edge.", "Spin–orbit coupling on its heavy atoms can change the masses markedly.", "Coordinates of k are in the reciprocal axes of the conventional cell."], "caution": "The crystal's structure or ground state is in some doubt; see the notes after the results.", "values": {"electron_mass_mₑ": 0.57, "electron_masses_by_direction_mₑ": {"along b": 0.35, "along c": 0.46, "along a": 5.4}, "electron_density_of_states_mass_mₑ": 1.6, "effective_density_of_conduction_states_at_300_K_per_cm3": 5.1e+19, "conduction_bottom_at": "near k = (0, 0, 0.44)", "distance_to_the_next_conduction_band_eV": 0.0, "hole_mass_mₑ": 0.69, "hole_masses_by_direction_mₑ": {"along a": 0.44, "along b": 0.63, "along c": 2.2}, "hole_density_of_states_mass_mₑ": 1.4, "effective_density_of_valence_states_at_300_K_per_cm3": 4.1e+19, "valence_top_at": "near k = (0.13, 0, 0)", "distance_to_the_next_valence_band_eV": 0.0}, "structure": {"cell": {"a": 8.783, "b": 3.811, "c": 14.06}, "sites": [["Pb", "4c", -0.0054, 0.25, 0.1729], ["Sn", "4c", 0.1683, 0.25, 0.552], ["S", "4c", 0.0181, 0.25, 0.3947], ["S", "4c", 0.1598, 0.25, 0.9928], ["S", "4c", 0.2852, 0.25, 0.7132]], "relaxed_in": "r²SCAN+rVV10", "starting_structure": "a calculated one from the Materials Project"}, "ground_state": {"method": "r²SCAN+rVV10", "program": "dft", "energy_above_hull_meV_per_atom": 0, "magnetic_order": "none"}, "notes_on_the_results": {"notes": ["The remaining notes are on the crystal's structure and ground state.", "Learned potentials relaxed some other structures of this formula and put them higher, and DFT didn't calculate them, so one may still be lower.", "Spin–orbit coupling narrows the gap in r²SCAN+rVV10 little, if at all. In our tests on such compounds of Pb, Bi or Po, that gap was typically 20 to 30% narrower than HSE06's, which may itself be too wide."]}, "run_times": {"this_property": ["r²SCAN+rVV10 single point with band energies, 6 runs (20 atoms, 20 k-points): from 11 s (bands at 36 k-points) to 34 s (bands at 235 k-points) on 16 vCPUs (AMD EPYC), summing to 2.7 min.", "r²SCAN+rVV10 single point with band energies (20 atoms, 20 k-points, bands at 2 k-points): 21 s on 4 vCPUs (AMD EPYC).", "BoltzTraP2, band interpolation and Boltzmann transport (20 atoms, 5 bands, 705 irreducible k-points): 22 s on 4 vCPUs (AMD EPYC).", "Together these used 46 vCPU-minutes."]}}